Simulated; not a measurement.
{"formula": "VMnCoGe", "space_group": "F-43m", "property": "altermagnetism and spin splitting", "method": {"name": "r²SCAN", "program": "dft", "known_error": "Its classing of a given order agreed with a second analysis for all 137 antiferromagnets in our tests, so it is as sure as the calculated order and structure."}, "notes": ["The remaining notes are on the crystal's structure and ground state.", "r²SCAN puts the magnetic metals Cr, Fe and Co too low in energy beside many of their compounds, so one that has been made can seem unstable, most of all where that element is among its competing phases.", "r²SCAN can give a metal moments that are too large, or that the real one lacks, and can choose the wrong order."], "caution": "The crystal's structure or ground state is in some doubt; see the notes after the results.", "structure": {"cell": {"a": 5.752}, "sites": [["V", "4a", 0, 0, 0], ["Mn", "4c", 0.25, 0.25, 0.25], ["Co", "4d", 0.75, 0.75, 0.75], ["Ge", "4b", 0.5, 0.5, 0.5]], "relaxed_in": "r²SCAN", "starting_structure": "a calculated one from the Open Quantum Materials Database"}, "values": {"is_altermagnet": false, "largest_spin_moment_within_a_sphere_μB": 1.63}, "ground_state": {"method": "r²SCAN", "program": "dft", "energy_above_hull_meV_per_atom": 157, "magnetic_order": "antiferromagnetic"}, "notes_on_the_results": {"notes": ["In the calculated order, spins are opposed in 1/3 of the Co–Mn pairs at 2.88 Å and in 2/3 of the Co–Co pairs at 4.07 Å. The real crystal's pattern can be another.", "It isn't an altermagnet, since a translation takes one spin's atoms to the other's, which makes the two spins' bands the same at every k-point. None of the orders that were searched is one.", "The remaining notes are on the crystal's structure and ground state.", "In its magnetic order, a distortion strains the crystal by up to 2.8%, which is averaged out in the structure that is given."]}}